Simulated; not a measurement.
{"formula": "K3Ba2PuO6", "space_group": "C2/m", "property": "relaxed structure and formation energy", "method": {"name": "r²SCAN", "program": "dft", "known_error": "On compounds of Pa to Cm in our tests, with or without rVV10, it missed over 50 measured formation enthalpies by 0.07 to 0.08 eV per atom and 147 volumes by 2.2% on average."}, "notes": ["A learned potential took the relaxation's first steps, and DFT finished it. No distortion of lower symmetry was looked for, except any that an order of spins or orbitals brings, so the crystal may be unstable against one.", "The values with spin–orbit coupling rest on a further run, with no atom moved and the spins started along c. All the others leave it out. With Pa to Cm we haven't tested the coupling's effect on the formation energy against measurement, and it can differ much between functionals and between programs.", "The hull is built from a list of measured and predicted phases of these elements, in the same method. Most of those were relaxed by a learned potential and then loosely by DFT, which in a few left the potential's cell as it was.", "In our tests the cohesive energies of Th to Cm missed by up to 1 eV per atom.", "The density takes Pu's mass number as 244.", "A label such as K1 counts that element's sites, in the structure's order.", "The formation energy is relative to bcc K, bcc Ba, distorted δ-Pu (not its usual form, antiferromagnetic in r²SCAN, unlike the real metal) and O₂ molecules.", "Our list of phases has no other structure of this formula, so none was compared.", "A partly filled 5f shell has several states in r²SCAN, and a calculation can end in one that is up to 0.1 eV per atom above the lowest, with another gap and another ranking of the magnetic orders.", "The moments on plutonium are the spins alone, without the orbital moment, which opposes the spin and is usually as large or larger. The real moments on plutonium, and their order, may be quite different, or they may vanish.", "Plutonium has no stable isotope, so this crystal is radioactive.", "Its gap is called direct or indirect in the zone of the magnetic cell, which is twice as large as the crystal's primitive cell and folds its bands. r²SCAN puts the filled 5f levels of plutonium too high and the empty ones too low, so the real gap may be much wider than r²SCAN's, as it was by 1.5 to 2 eV in our tests of three dioxides.", "r²SCAN can choose the wrong magnetic order, or give one to a crystal that really has none."], "values": {"formation_energy_eV_per_atom": -2.516, "energy_above_hull_meV_per_atom": 0, "cohesive_energy_eV_per_atom": 4.76, "band_gap_eV": 1.34, "gap_is_direct": true, "least_direct_gap_eV": 1.34, "density_g_per_cm3": 5.29, "volume_Å3_per_atom": 19.15, "magnetic_order": "antiferromagnetic", "kind_of_order_is_decided_in_this_method": true, "net_moment_μB_per_formula_unit": 0.0, "formation_energy_with_spin_orbit_eV_per_atom": -2.545, "band_gap_with_spin_orbit_eV": 1.31, "dimensions_of_bonding": 3, "is_polar": false, "nearest_neighbours_Å": {"Pu–O": 2.17, "Ba–O": 2.68, "K–O": 2.71}, "neighbours": {"K1": "6 O (4 at 2.75 and 2 at 3.19 Å) [KO₆ octahedron, uneven bonds, angles 70 to 110°]", "K2": "6 O (2 at 2.71, 2 at 2.74 and 2 at 3.25 Å) [KO₆ octahedron, uneven bonds, angles 70 to 103°]", "Ba": "6 O (2 at 2.68, 2 at 2.69 and 2 at 2.70 Å)", "Pu": "6 O (2 at 2.17 and 4 at 2.18 Å) [PuO₆ octahedron]", "O1": "1 Pu at 2.17 Å, 2 Ba at 2.68 Å and 3 K (2 at 2.71 and 1 at 3.19 Å)", "O2": "1 Pu at 2.18 Å, 2 Ba at 2.69 and 2.70 Å and 3 K (1 at 2.74, 1 at 2.75 and 1 at 3.25 Å)"}, "shortest_distances_of_other_pairs_Å": {"K–K": 3.59, "K–Pu": 3.73, "K–Ba": 3.77, "Ba–Ba": 3.78, "Ba–Pu": 3.79}, "lowest_mixture_of_other_formulas": [{"formula": "K3PuO4", "space_group": "Cmmm", "share_of_atoms": 0.667, "formation_energy_eV_per_atom": -2.341, "structure_is_from": "OQMD"}, {"formula": "BaO", "space_group": "Fm-3m", "share_of_atoms": 0.333, "formation_energy_eV_per_atom": -2.759, "structure_is_from": "the Materials Project"}], "energy_above_that_mixture_meV_per_atom": -36}, "structure": {"cell": {"a": 6.551, "b": 11.392, "c": 6.543, "beta": 109.73}, "sites": [["K", "2a", 0, 0, 0], ["K", "4g", 0, 0.3426, 0], ["Ba", "4h", 0, 0.1674, 0.5], ["Pu", "2d", 0, 0.5, 0.5], ["O", "4i", 0.2874, 0, 0.6921], ["O", "8j", 0.2033, 0.3625, 0.6979]], "relaxed_in": "r²SCAN", "before_relaxation": {"source": "a calculated one from the Alexandria database", "space_group": "C2/m", "cell": {"a": 6.606, "b": 11.503, "c": 6.649, "beta": 109.45}, "sites": [["K", "2a", 0, 0, 0], ["K", "4g", 0, 0.3451, 0], ["Ba", "4h", 0, 0.1676, 0.5], ["Pu", "2d", 0, 0.5, 0.5], ["O", "4i", 0.2882, 0, 0.6914], ["O", "8j", 0.2018, 0.3635, 0.697]]}}, "notes_on_the_results": {"notes": ["Through its 6 O, Ba shares edges with 3 Ba and 3 Pu. Through its 6 O, Pu shares edges with 6 Ba. That count leaves out K.", "The relaxed crystal is itself among the listed phases, one from Alexandria."]}, "run_times": {"relaxation_and_ground_state": ["The learned potential PET-OMat, first guess at the structure, which DFT may not use (12 atoms): 12 s on 4 vCPUs (AMD EPYC).", "r²SCAN single point, 8 runs: from 7 s (12 atoms, 36 k-points, light settings) to 68 s (24 atoms, 20 k-points, spin-polarised, light settings) on 4 vCPUs (Intel Xeon), summing to 4.2 min.", "r²SCAN single point, 10 runs (spin-polarised): from 17 s (24 atoms, 18 k-points, light settings) to 8.2 min (24 atoms, 90 k-points) on 16 vCPUs (Intel Xeon), summing to 15 min.", "r²SCAN relaxation (12 atoms, 36 k-points, spin-polarised, 6 steps): 42 s on 16 vCPUs (Intel Xeon).", "r²SCAN single point with band energies, 3 runs (24 atoms, spin-polarised): from 2.2 min (18 k-points, bands at 12 k-points) to 10 min (90 k-points, bands at 87 k-points) on 16 vCPUs, summing to 21 min.", "r²SCAN+SOC single point with band energies (24 atoms, 18 k-points, bands at 12 k-points): 13 min on 16 vCPUs (Intel Xeon).", "Together these used 14 vCPU-hours."]}}